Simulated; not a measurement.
{"material": "amorphous SiO₂/largely crystalline HfO₂ with an oxide layer of 50% U and 50% Zr", "family": "dipole layers between amorphous silica and largely crystalline hafnia", "design": {"dopant": "U", "codopant": "Zr", "share": 50}, "added_cations_1e14_per_cm2": {"U": 3.63, "Zr": 3.63}, "method": "Learned potentials made this structure. NEP89 quenched the two films, and PET-MAD relaxed them, and then, with every mass set to 25 u, melted the middle of the stack at 5000 K, held it at 3200 K for 4.5 ps, cooled it to 1400 K in 9 ps and then to 100 K, and relaxed it. r²SCAN at 500 eV (PAW, Γ point, dipole correction) then relaxed it for up to 12 steps, towards 0.12 eV/Å. Atoms tagged 0 stayed where the potentials put them, and those tagged 2 moved as one body. The undoped stacks' and crystalline oxides' values were calculated beforehand in the DFT code, with the same PAW files. A threshold shift is the vacuum step of a blank, which is the same stack with a layer of HfO₂, less this stack's.", "check_against_measurements": "This method missed its check: for six elements, differences between mean shifts were 0.32 V off, where 0.25 was allowed and predicting no change gives 0.44. That supports a large change's direction, and not its size. The other quantities are unchecked. No measured shift was compared for U. No measured shift was compared for Zr.", "limits": "There is no silicon channel, gate metal or fixed charge, and the layer was put at the interface by hand. The potentials have no explicit long-range electrostatics. PET-MAD's energies favour large dipoles more than r²SCAN's do, so it probably exaggerates differences between layers. The slab's free faces can set its gap. The melt's height is fixed by an assumed volume for each oxide, which the added thickness mostly repeats.", "note": "This is one small glass. Its step scatters from glass to glass by 0.6 to 1.2 V, depending on the layer, so only the mean of many is a prediction. A state's shares are as the DFT code divides it among the atoms, and another division would give other shares.", "zero_of_the_shifts": "The blank only adds HfO₂ to HfO₂, which should shift nothing, yet its vacuum step lies 0.26 ± 0.05 V from that of the stack with no layer, for an unknown cause. So the zero of these shifts is unsure by about that much, and those from the blank were mostly more negative than the measured ones. This layer's mean shift is negative from the blank and positive from the stack with no layer, so the calculation doesn't show which way it moves a threshold.", "threshold_shift_of_all_cells_V": {"mean": -0.184, "standard_error": 0.067, "cells": 123, "mean_from_the_stack_with_no_layer": 0.084}, "r2SCAN": {"vacuum_step_hafnia_less_silica_eV": -1.99, "slab_gap_eV": 1.839, "highest_filled_state_shares": {"O": 0.92, "Si": 0.0, "Hf": 0.02, "Zr": 0.0, "U": 0.05}, "lowest_empty_state_shares": {"O": 0.09, "Si": 0.0, "Hf": 0.0, "Zr": 0.0, "U": 0.91}, "threshold_shift_V": 0.761, "largest_force_left_eV_per_angstrom": 1.558, "dopants": {"U": {"effective_coordination_number": 4.34, "oxygen_bond_angstrom": 2.016, "share_of_its_oxygens_on_Si": 0.1, "share_of_its_oxygens_on_Hf": 0.55}, "Zr": {"effective_coordination_number": 4.75, "oxygen_bond_angstrom": 2.056, "share_of_its_oxygens_on_Si": 0.33, "share_of_its_oxygens_on_Hf": 0.28}}, "Si_O_Si_bridges": 44, "oxygens_on_one_Si": 8, "O_O_bonds": 0}, "structure_from_the_learned_potentials": {"cell_angstrom": [10.5, 10.5, 30.0], "elements": "O Si O O Si Si O O O O O Si O Si O Si O O Si O O O O Si Si O Si O Si O Si O O O Si Si O O Si O O O Si O Si O Si Si Si O O O Si Si O O O Si O O O O O O O Si O O O O O O O O O Hf Hf O O O O O O O O Hf O O O O O O O Hf O O O O O O Hf Hf O O O O Hf O Hf Hf O O O Hf Hf O O O O Hf O O O Hf O Hf O O O Hf Hf Hf O Hf O Hf O Hf Hf Hf Hf O O Hf Zr U O O O O O O O O Zr O O O O U O Zr O U O O O O Zr U O O", "tags": "1000001100100110001011011011110010101011100100010011000011100010000010102122111222221221122212122111122111111221111212211121222222222211112211111111111111111111111111111111", "positions_angstrom": [[8.246, 9.433, 9.737], [5.124, 1.172, 6.327], [5.323, 3.706, 8.665], [8.865, 1.651, 6.03], [7.66, 2.62, 6.549], [10.136, 1.412, 7.0], [3.001, 10.032, 18.76], [4.061, 0.37, 10.363], [8.237, 4.099, 6.297], [4.528, 6.225, 8.671], [10.128, 9.296, 11.797], [8.641, 9.618, 8.157], [7.549, 8.554, 5.306], [4.647, 1.507, 11.318], [3.503, 2.593, 11.61], [0.167, 6.698, 8.691], [8.772, 8.165, 7.455], [3.753, 8.69, 9.132], [2.978, 10.049, 9.531], [9.89, 0.076, 7.878], [9.153, 3.383, 10.505], [6.785, 2.794, 14.887], [0.75, 8.021, 7.895], [9.828, 7.739, 11.584], [0.527, 0.083, 11.375], [2.434, 0.303, 8.191], [7.227, 8.648, 10.771], [8.171, 7.586, 11.604], [2.468, 3.733, 11.103], [3.315, 4.593, 10.063], [5.025, 7.752, 8.716], [9.002, 6.321, 5.487], [5.971, 1.972, 10.448], [10.246, 2.674, 8.029], [7.775, 1.687, 14.178], [6.013, 2.256, 8.862], [0.839, 0.917, 12.722], [3.163, 4.462, 7.268], [10.332, 2.559, 9.73], [9.757, 4.126, 13.088], [6.469, 9.474, 11.923], [3.552, 1.296, 5.947], [1.809, 5.321, 6.966], [10.23, 9.692, 15.3], [9.44, 5.14, 6.515], [1.423, 5.681, 8.519], [2.34, 0.419, 6.581], [8.62, 3.552, 12.041], [8.935, 7.883, 5.846], [7.305, 10.165, 7.432], [1.746, 9.871, 10.556], [8.062, 2.14, 12.632], [4.047, 4.688, 8.66], [1.264, 8.144, 6.346], [5.156, 1.198, 7.965], [0.493, 4.634, 6.245], [6.167, 7.884, 9.844], [5.822, 10.121, 13.289], [10.252, 1.042, 10.302], [9.471, 5.82, 7.993], [0.996, 1.225, 6.175], [10.416, 8.448, 5.442], [7.564, 4.764, 12.245], [2.024, 6.709, 6.099], [6.22, 2.295, 5.837], [6.49, 9.203, 6.384], [7.465, 2.416, 8.153], [5.609, 8.139, 7.24], [10.363, 7.128, 10.19], [2.268, 9.375, 6.059], [1.258, 3.117, 10.218], [5.518, 10.246, 5.65], [4.508, 4.958, 24.645], [2.822, 6.709, 19.062], [6.993, 10.206, 22.877], [8.468, 3.207, 24.264], [9.468, 6.728, 20.555], [5.627, 8.353, 21.005], [0.743, 3.09, 19.152], [1.743, 3.204, 22.878], [4.51, 8.456, 24.641], [6.99, 3.208, 22.881], [9.715, 3.215, 22.677], [4.511, 1.457, 24.642], [0.084, 1.264, 16.996], [5.878, 4.958, 23.171], [4.468, 10.209, 22.684], [5.557, 6.733, 18.958], [1.796, 6.59, 14.973], [1.743, 6.704, 22.88], [2.068, 1.452, 24.692], [9.763, 1.459, 24.63], [8.375, 1.36, 20.754], [0.629, 4.954, 23.163], [5.786, 10.231, 19.232], [7.322, 8.458, 24.692], [2.068, 4.951, 24.693], [0.345, 1.402, 21.089], [3.136, 8.502, 20.769], [0.4, 5.011, 20.967], [6.904, 1.513, 19.378], [0.632, 8.453, 23.161], [4.464, 6.709, 22.686], [8.317, 10.436, 18.611], [5.565, 3.224, 19.061], [6.431, 1.637, 17.237], [6.851, 8.402, 19.291], [3.143, 4.739, 20.464], [0.467, 6.65, 16.562], [0.633, 1.453, 23.16], [7.323, 1.456, 24.691], [5.652, 4.994, 21.018], [3.299, 2.515, 17.686], [9.672, 10.264, 20.555], [4.27, 3.13, 20.624], [2.068, 8.455, 24.692], [4.246, 7.606, 16.328], [6.992, 6.706, 22.882], [1.745, 10.204, 22.875], [1.534, 5.049, 19.202], [3.148, 1.522, 20.305], [8.456, 4.907, 20.838], [9.761, 4.959, 24.637], [9.66, 3.12, 20.526], [9.763, 8.455, 24.632], [8.469, 6.705, 24.265], [4.463, 3.212, 22.686], [9.716, 6.708, 22.676], [7.321, 4.956, 24.695], [3.214, 3.203, 24.27], [8.469, 10.205, 24.262], [5.88, 1.456, 23.17], [9.719, 10.207, 22.676], [3.215, 10.203, 24.268], [0.432, 8.468, 20.978], [7.0, 4.916, 19.402], [1.283, 5.035, 17.246], [4.249, 6.692, 20.517], [3.215, 6.703, 24.27], [5.881, 8.457, 23.17], [4.216, 10.236, 20.497], [8.406, 8.611, 20.618], [5.649, 1.505, 21.057], [1.733, 8.423, 19.245], [0.773, 1.16, 14.737], [5.525, 3.141, 16.577], [7.042, 0.205, 14.219], [0.287, 6.749, 18.971], [5.059, 0.962, 12.769], [1.678, 8.277, 17.055], [1.33, 3.045, 14.804], [8.157, 3.179, 19.062], [8.039, 6.652, 19.111], [0.402, 10.091, 18.869], [0.984, 4.822, 14.034], [9.789, 5.668, 15.193], [9.175, 1.492, 14.948], [10.189, 6.821, 12.842], [9.448, 8.07, 17.104], [3.0, 8.604, 15.309], [4.574, 4.507, 15.886], [8.474, 5.944, 13.611], [1.986, 4.622, 12.339], [1.866, 1.299, 18.109], [1.979, 9.401, 14.062], [4.808, 9.179, 14.119], [6.724, 4.924, 17.296], [2.312, 0.481, 16.151], [6.163, 6.767, 16.54], [9.279, 9.989, 16.872], [7.04, 6.641, 14.799], [6.878, 8.429, 17.24]]}, "structure_after_r2SCAN": {"cell_angstrom": [10.5, 10.5, 30.0], "elements": "O Si O O Si Si O O O O O Si O Si O Si O O Si O O O O Si Si O Si O Si O Si O O O Si Si O O Si O O O Si O Si O Si Si Si O O O Si Si O O O Si O O O O O O O Si O O O O O O O O O Hf Hf O O O O O O O O Hf O O O O O O O Hf O O O O O O Hf Hf O O O O Hf O Hf Hf O O O Hf Hf O O O O Hf O O O Hf O Hf O O O Hf Hf Hf O Hf O Hf O Hf Hf Hf Hf O O Hf Zr U O O O O O O O O Zr O O O O U O Zr O U O O O O Zr U O O", "tags": "1000001100100110001011011011110010101011100100010011000011100010000010102122111222221221122212122111122111111221111212211121222222222211112211111111111111111111111111111111", "positions_angstrom": [[8.288, 9.433, 9.72], [5.124, 1.172, 6.327], [5.323, 3.706, 8.665], [8.865, 1.651, 6.03], [7.66, 2.62, 6.549], [10.136, 1.412, 7.0], [3.669, 9.534, 18.408], [3.986, 0.366, 10.43], [8.237, 4.099, 6.297], [4.528, 6.225, 8.671], [10.063, 9.271, 11.762], [8.641, 9.618, 8.157], [7.549, 8.554, 5.306], [4.714, 1.461, 11.331], [3.669, 2.612, 11.668], [0.167, 6.698, 8.691], [8.772, 8.165, 7.455], [3.753, 8.69, 9.132], [2.968, 10.029, 9.518], [9.89, 0.076, 7.878], [9.361, 3.388, 10.468], [7.13, 2.63, 14.654], [0.75, 8.021, 7.895], [9.78, 7.71, 11.552], [0.519, -0.016, 11.279], [2.434, 0.303, 8.191], [7.268, 8.607, 10.68], [8.152, 7.518, 11.491], [2.573, 3.667, 11.115], [3.334, 4.604, 10.082], [5.025, 7.752, 8.716], [9.002, 6.321, 5.487], [6.014, 1.9, 10.434], [10.246, 2.674, 8.029], [8.063, 1.452, 13.998], [6.013, 2.256, 8.862], [0.945, 0.772, 12.617], [3.163, 4.462, 7.268], [10.468, 2.51, 9.683], [9.993, 3.834, 13.13], [6.537, 9.517, 11.767], [3.552, 1.296, 5.947], [1.809, 5.321, 6.966], [10.217, 9.204, 14.719], [9.44, 5.14, 6.515], [1.423, 5.681, 8.519], [2.34, 0.419, 6.581], [8.87, 3.346, 12.004], [8.935, 7.883, 5.846], [7.305, 10.165, 7.432], [1.711, 9.732, 10.478], [8.375, 1.859, 12.461], [4.047, 4.688, 8.66], [1.264, 8.144, 6.346], [5.156, 1.198, 7.965], [0.493, 4.634, 6.245], [6.177, 7.855, 9.81], [5.986, 10.052, 13.171], [10.293, 0.998, 10.241], [9.471, 5.82, 7.993], [0.996, 1.225, 6.175], [10.416, 8.448, 5.442], [7.792, 4.516, 12.252], [2.024, 6.709, 6.099], [6.22, 2.295, 5.837], [6.49, 9.203, 6.384], [7.465, 2.416, 8.153], [5.609, 8.139, 7.24], [10.385, 7.105, 10.194], [2.268, 9.375, 6.059], [1.434, 2.96, 10.195], [5.518, 10.246, 5.65], [5.12, 4.476, 24.236], [3.399, 6.252, 18.623], [7.604, 9.725, 22.468], [9.079, 2.726, 23.855], [10.084, 6.249, 20.158], [6.232, 7.873, 20.59], [1.211, 2.641, 18.634], [2.354, 2.722, 22.469], [5.122, 7.974, 24.232], [7.601, 2.726, 22.472], [10.326, 2.734, 22.268], [5.122, 0.975, 24.233], [0.455, 0.451, 16.634], [6.489, 4.476, 22.763], [5.079, 9.727, 22.276], [6.134, 6.263, 18.575], [2.064, 6.51, 14.709], [2.354, 6.222, 22.472], [2.68, 0.97, 24.283], [10.374, 0.978, 24.221], [8.949, 0.907, 20.391], [1.24, 4.473, 22.754], [6.399, 9.768, 18.862], [7.934, 7.977, 24.284], [2.679, 4.47, 24.284], [0.937, 0.997, 20.681], [3.743, 7.993, 20.425], [1.018, 4.536, 20.469], [7.492, 1.053, 19.007], [1.244, 7.971, 22.752], [5.075, 6.228, 22.277], [8.866, 10.023, 18.257], [6.148, 2.766, 18.693], [6.94, 1.223, 16.86], [7.474, 7.95, 18.917], [3.708, 4.262, 19.981], [0.819, 6.477, 16.375], [1.244, 0.972, 22.751], [7.934, 0.974, 24.282], [6.214, 4.511, 20.617], [3.725, 2.258, 17.669], [10.242, 9.825, 20.197], [4.792, 2.636, 20.22], [2.68, 7.974, 24.283], [4.566, 7.115, 15.966], [7.603, 6.225, 22.473], [2.356, 9.723, 22.466], [2.127, 4.545, 18.641], [3.697, 0.981, 20.014], [9.039, 4.449, 20.491], [10.372, 4.478, 24.228], [10.242, 2.68, 20.13], [10.374, 7.974, 24.224], [9.08, 6.224, 23.856], [5.074, 2.731, 22.278], [10.327, 6.226, 22.267], [7.932, 4.475, 24.286], [3.825, 2.721, 23.862], [9.08, 9.724, 23.853], [6.491, 0.975, 22.761], [10.33, 9.726, 22.267], [3.826, 9.722, 23.859], [1.021, 7.928, 20.596], [7.599, 4.444, 19.059], [1.744, 4.712, 16.655], [4.808, 6.184, 20.118], [3.826, 6.221, 23.862], [6.492, 7.976, 22.761], [4.853, 9.722, 20.129], [9.026, 8.144, 20.215], [6.222, 1.051, 20.648], [2.337, 7.98, 18.942], [1.127, 0.737, 14.611], [5.932, 2.778, 16.38], [7.252, 0.02, 14.106], [0.879, 6.278, 18.531], [5.172, 0.894, 12.778], [2.1, 8.061, 16.772], [1.723, 2.593, 14.74], [8.731, 2.728, 18.69], [8.629, 6.17, 18.723], [1.17, 9.756, 18.755], [1.256, 4.385, 14.187], [10.094, 5.426, 15.146], [9.401, 1.175, 14.853], [10.16, 6.825, 12.822], [9.92, 7.896, 16.987], [3.347, 8.249, 15.054], [4.962, 4.231, 15.842], [8.748, 5.659, 13.593], [2.07, 4.475, 12.414], [2.406, 0.8, 17.963], [2.266, 9.362, 14.048], [5.068, 9.016, 13.992], [7.232, 4.426, 16.941], [2.903, 0.247, 16.093], [6.424, 6.311, 16.331], [9.27, 9.648, 16.237], [7.208, 6.373, 14.587], [7.315, 8.016, 16.87]]}, "run_times": ["melt and quench of 2 cells with the learned potential PET-MAD, 64 runs (172 atoms): 4,223 to 6,069 s each on 4 vCPUs (AMD EPYC).", "r²SCAN relaxation, 127 runs (172 atoms): 439 to 5,403 s each on 16 vCPUs (AMD EPYC, Intel Xeon).", "HSE06 single point, 4 runs (172 atoms): 706 to 1,193 s each on 16 vCPUs (AMD EPYC, Intel Xeon)."]}